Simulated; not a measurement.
{"formula": "Zn2TeS", "space_group": "Cm", "property": "point defect", "of": {"defect": "Al on Zn's site", "site": ["Zn", "2a", 0, 0, 0]}, "method": {"name": "r²SCAN supercell at one k-point, searched from several starting structures in PBEsol, corrected for its size, and set against HSE06's band edges", "program": "VASP 6.6.1, with our DFT code for the band edges and the permittivity, and pydefect 0.10.1 for the correction"}, "notes": ["Only the nearest neighbours are listed, so longer bonds may be left out.", "The remaining notes are on the crystal's structure and ground state.", "The gap in r²SCAN is typically 20 to 30% too narrow, by our tests."], "caution": "Some of these results are doubtful; see the notes after them.", "structure": {"cell": {"a": 13.464, "b": 4.078, "c": 7.037, "beta": 100.39}, "sites": [["Zn", "2a", 0, 0, 0], ["Zn", "2a", 0.2278, 0, 0.748], ["Zn", "2a", 0.4718, 0, 0.4433], ["Zn", "2a", 0.7437, 0, 0.2031], ["Te", "2a", 0.4256, 0, 0.7915], ["Te", "2a", 0.6692, 0, 0.5256], ["S", "2a", 0.1784, 0, 0.0482], ["S", "2a", 0.921, 0, 0.275]], "relaxed_in": "r²SCAN", "starting_structure": "a calculated one from the Alexandria database"}, "values": {"host_band_gap_eV": 2.1, "stable_charges": [1, 0], "transition_levels": [{"charges": "+1/0", "above_valence_band_eV": 2.08, "below_conduction_band_eV": 0.02, "kind": "shallow donor"}], "formation_energy_with_fermi_level_at_valence_band_top_eV": {"+1": -0.75, "0": 1.32, "-1": 3.49}, "formation_energy_with_fermi_level_in_mid_gap_eV": 0.3, "growth_for_these_energies": {"favours_the_defect": "most", "chemical_potentials_from_elements_at_0_K_eV": {"Al": -0.28, "Zn": 0.0}, "in_equilibrium_with": ["the phases into which the crystal would decompose, in its place", "elemental Zn", "solid ZnS from the Materials Project", "solid ZnAl₂S₄ from the Materials Project"]}}, "ground_state": {"method": "r²SCAN", "program": "our DFT code", "energy_above_hull_meV_per_atom": 50, "magnetic_order": "none"}, "notes_on_the_results": {"notes": ["Charges from +1 to −1 were calculated, in a supercell of 48 atoms whose images lie 10.7 Å apart. There, at one mean-value k-point, away from Γ, VASP relaxed 14 defect structures with PBEsol, and then, with r²SCAN, the best at each charge that the defect held. A relaxation stops, often at its first step in the second functional, once it is predicted to gain under 4 meV more in the first or 8 meV in the second, and that gain is counted. One that runs out of steps may have up to 50 meV left. The size correction (after Kumagai and Oba) uses a static permittivity of 9.8 to 10.2 by axis. Of three sites it is on the one that is lowest at a charge of +1, by 0.01 and 0.08 eV in PBEsol. Its other charges were started only there, and on another site its levels may differ. Of the four sites that Zn has, only three were calculated.", "Aligned by the mean electrostatic potential, HSE06's valence-band top lies 0.29 eV below r²SCAN's, and its conduction-band bottom 0.19 eV above r²SCAN's, whose gap is 1.61 eV with the supercell's settings. These values leave out spin–orbit coupling, which narrows the ground state's gap by 0.10 eV. Unless it is said below, a deep level stays put while those edges move, so its depth changes by that edge's shift.", "The level (+1/0) is shallow: no deeper state of its electron was found by a search that began in PBEsol, and a hydrogen-like model with a calculated band mass of 0.17 free-electron masses binds it by roughly 0.023 eV. No negative state was found to be stable in the gap (though the crossing (+1/−1) lies only 0.02 eV inside the conduction band).", "At a charge of +1, it has 2 S at 2.30 Å and 2 Te at 2.58 Å, where Zn had 2 S at 2.37 Å and 2 Te at 2.60 Å.", "At a charge of −1 it or the atoms near it can rearrange, but the best such structure that was found misses being stable by 0.06 eV where it comes nearest: it has 2 S at 2.36 to 2.41 Å, 1 Zn at 2.43 Å and 2 Te at 2.69 to 2.88 Å, where Zn had 2 S at 2.37 Å and 2 Te at 2.60 Å, and lies 0.6 Å off the site, and one Zn atom has moved 1.2 Å towards the defect's site.", "These energies put the crystal 50 meV per atom above its competing phases of other formulas, so it is taken as level with them, which narrows the chemical potentials' range or fixes them.", "With the Fermi level less than 0.75 eV above the valence-band top its energy is below zero, so it would form until it had pushed the Fermi level back. No growth is in equilibrium with so unstable a crystal. Its own atoms' chemical potentials are on average 0.05 eV higher than those that are used, and one element's may be many times that, which would shift the formation energies, but not the levels."], "on_the_method": {"known_error": "Twenty donors' levels were 0.15 eV from measured ones on average, but the seven deeper than 0.1 eV were 0.4 off and the worst 1.4; formation energies were 0.5 eV off for Schottky and Frenkel pairs, nearly all in halides, and a like calculation of neutral oxygen vacancies was 0.8 eV off."}}, "run_times": {"this_property": ["Our DFT code, r²SCAN single point (8 atoms, 60 k-points): 5 s on 4 vCPUs (Intel Xeon 6975P-C).", "Our DFT code, HSE06 single point with band energies (8 atoms, 64 k-points, bands at 1 k-point): 79 s on 16 vCPUs (AMD EPYC).", "Our DFT code, r²SCAN single point with band energies (8 atoms, 96 k-points, bands at 4 k-points): 18 s on 4 vCPUs (Intel Xeon Platinum 8488C).", "Our DFT code, r²SCAN DFPT Γ-point phonons, permittivity and Born charges with their ground state (8 atoms, 80 k-points, 640-point k-mesh for the density and further k-points of its own for the field's response): 95 s on 16 vCPUs (AMD EPYC).", "pydefect, finite-size charge corrections, 16 runs: 2 to 3 s each on 4 vCPUs, summing to 36 s.", "Its runs, timed or not, include those on the perfect crystal, and any on an element, but not those behind its hull of competing phases."]}}